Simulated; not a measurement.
{"formula": "TiRhZn4", "space_group": "F-43m", "property": "relaxed structure and formation energy", "method": {"name": "r²SCAN", "program": "dft", "known_error": "On alloys and other crystals with few anions or none in our tests, it missed measured formation enthalpies by 0.05 eV per atom and volumes by 1.5% on average. Its competing phases and elements may have used any of our builds. Put on one zero, their energies agreed within 0.13 meV per atom in nine of ten, but about one magnetic run in fifty ended in another state."}, "notes": ["A learned potential took the relaxation's first steps, and DFT finished it. No distortion of lower symmetry was looked for, except any that an order of spins or orbitals brings, so the crystal may be unstable against one.", "The hull is built from a list of measured and predicted phases of these elements, in the same method. Most of those were relaxed by a learned potential and then loosely by DFT, which in a few left the potential's cell as it was.", "In our tests the cohesive energies of 22 transition metals missed by 0.4 eV per atom on average, and a compound carries its elements' errors in proportion.", "The states at the Fermi level are averaged over about 0.1 eV.", "The formation energy is relative to ω-Ti (lower in r²SCAN than its usual form), fcc Rh and hcp Zn.", "Our list of phases has no other structure of this formula, so none was compared.", "r²SCAN can give a metal moments that are too large, or that the real one lacks, and can choose the wrong order."], "values": {"formation_energy_eV_per_atom": -0.328, "energy_above_hull_meV_per_atom": 66, "cohesive_energy_eV_per_atom": 3.0, "band_gap_eV": 0.0, "states_at_fermi_level_per_eV_per_atom": 0.73, "unenhanced_sommerfeld_coefficient_mJ_per_K2_per_mol_of_atoms": 1.73, "density_g_per_cm3": 8.28, "volume_Å3_per_atom": 13.78, "magnetic_order": "ferromagnetic", "kind_of_order_is_decided_in_this_method": true, "net_moment_μB_per_formula_unit": 1.0, "dimensions_of_bonding": 3, "is_polar": false, "nearest_neighbours_Å": {"Zn–Zn": 2.44, "Rh–Zn": 2.87, "Ti–Zn": 2.87}, "neighbours": {"Ti": "12 Zn at 2.87 Å and 4 Rh at 2.99 Å", "Rh": "12 Zn at 2.87 Å and 4 Ti at 2.99 Å", "Zn": "6 Zn (3 at 2.44 and 3 at 2.45 Å), 3 Rh at 2.87 Å and 3 Ti at 2.87 Å [icosahedron]"}, "lowest_mixture_of_other_formulas": [{"formula": "Rh2Zn11", "space_group": "I-43m", "share_of_atoms": 0.451, "formation_energy_eV_per_atom": -0.275, "structure_is_from": "the Materials Project"}, {"formula": "TiZn2", "space_group": "P6_3/mmc", "share_of_atoms": 0.354, "formation_energy_eV_per_atom": -0.29, "structure_is_from": "the Materials Project"}, {"formula": "TiRh2Zn", "space_group": "Fm-3m", "share_of_atoms": 0.194, "formation_energy_eV_per_atom": -0.856, "structure_is_from": "the Materials Project"}], "energy_above_that_mixture_meV_per_atom": 66}, "structure": {"cell": {"a": 6.916}, "sites": [["Ti", "4a", 0, 0, 0], ["Rh", "4c", 0.25, 0.25, 0.25], ["Zn", "16e", 0.6249, 0.6249, 0.6249]], "relaxed_in": "r²SCAN", "before_relaxation": {"source": "a calculated one from the Alexandria database", "space_group": "F-43m", "cell": {"a": 6.996}, "sites": [["Ti", "4a", 0, 0, 0], ["Rh", "4c", 0.25, 0.25, 0.25], ["Zn", "16e", 0.6249, 0.6249, 0.6249]]}}, "run_times": {"relaxation_and_ground_state": ["The learned potential PET-MAD, first guess at the structure, which DFT may not use (6 atoms): 11 s on 4 vCPUs (Intel Xeon).", "r²SCAN single point, 9 runs: from 4 s (6 atoms, 7×7×7 k-mesh, light settings) to 33 s (12 atoms, 216 k-points, spin-polarised, light settings) on 4 vCPUs (Intel Xeon), summing to 2.1 min.", "r²SCAN single point, 4 runs (spin-polarised): from 24 s (24 atoms, 128 k-points, light settings) to 1.9 min (24 atoms, 432 k-points) on 16 vCPUs (Intel Xeon), summing to 3.3 min.", "r²SCAN relaxation (6 atoms, 432 k-points, spin-polarised, 5 steps): 16 s on 4 vCPUs (Intel Xeon).", "r²SCAN relaxation, 2 runs (spin-polarised): 58 s (24 atoms, 128 k-points, 6 steps) and 69 s (12 atoms, 256 k-points, 5 steps) on 16 vCPUs (Intel Xeon).", "r²SCAN single point with band energies, 2 runs (6 atoms, 12×12×12 k-mesh, spin-polarised): 15 s (bands at 14 k-points) and 23 s (bands at 108 k-points) on 4 vCPUs (Intel Xeon).", "Together these used 1.7 vCPU-hours."]}}